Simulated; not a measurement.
{"material": "amorphous Si₀.₈La₀.₂O₁.₉ on monolayer MoTe₂", "family": "amorphous insulators on monolayer channels", "design": {"channel": "MoTe2", "host": "Si", "guest": "La", "share": 0.2, "nitrogen": 0}, "what": "one periodic stack of amorphous Si₀.₈La₀.₂O₁.₉ and monolayer MoTe₂, with two interfaces", "formula": "La10Mo12H8O99Si40Te24", "method": "A stack is periodic, with one perfect trigonal prismatic sheet of 12 formula units between the two faces of a film of the insulator. The film was melted and quenched alone by the learned potential PET-MAD, with every mass set to 25 u, and four hydrogens on each face, which extra anions balance (two H₂O in an oxide). Restraints kept it within 21 Å, the anions apart, and each hydrogen on an anion near its face. That potential, with D3's dispersion, laid the sheet on the film and set the stack's height. Then r²SCAN+rVV10 relaxed its atoms for up to about eight steps at Γ, and r²SCAN at one other k-point lined up the sheet and the film's middle by the potentials at their atoms. The insulator's edges are medians over 6 cells of the glass alone, which PET-MAD quenched and r²SCAN relaxed. They are from PBE0 with 1/ε∞ of exact exchange, in one snapshot of PET-MAD's zero-point and 300 K vibrations. The sheet is cut from the 2H crystal, as r²SCAN+rVV10 relaxes that. Its edges are the free sheet's in HSE06, each moved as spin–orbit coupling moves r²SCAN's. The code is our DFT code, but for the crystal, the spin–orbit shifts and the glass's ε∞, which are VASP's.", "check_against_measurements": {"summary": "This method failed its check, against 20 barriers for holes by photoemission on MoS₂ and WS₂ of one or more layers. A change of insulator was 1.31 eV off (root mean square), where 0.5 was allowed and predicting no change gives 1.28. The values were 1.0 eV off, and the worst, one each of TiO₂ and ZnO, 2.5 eV. Three changes of channel on silica were 0.95 eV off, against 0.57. Six conduction edges by internal photoemission were from 0.4 eV too low to 1.4 eV too high. These figures are from before hydrogen was tethered to the anions in the melt. The channel's gap, which the barrier for electrons subtracts, is unchecked, as are the density, the permittivity and the bonds.", "properties": {}}, "caveats": ["The barriers rest on the dipoles of the film's faces, which the potential and the assumed amount of hydrogen set, and the standard errors leave that out. The potential feels no long-range field, and nothing keeps a film unpolarised. So a stack's barriers are for the film's middle, between faces whose own can differ by 2 eV. An insulator that is grown on a sheet may meet it quite differently, and its screening of the sheet's gap isn't included.", "A stack has a gap if r²SCAN gives it over 0.3 eV at its one k-point. The others are averaged in, and the mean is unsound if they are the majority.", "By our own rule, a cell is partly crystallised if its cations' strongest Bragg peak is over half a perfect crystal's. Glassy ones have 0.15 to 0.4 of it, and some lie between.", "The hybrid's gaps of these glasses can miss those of real films by about 2 eV either way. Silica's is 9.9 eV against a measured 8.9 (Afanas'ev and Stesmans, 2000).", "The quick quench leaves defects in some films, such as molecules of water, or silicon with under four anions."], "against_photoemission": "This very pair wasn't compared. In the check's SiO₂ on multilayer MoTe₂, the insulator's conduction edge over the channel's valence edge is 0.28 eV below one group's measured value. This design may miss by another amount.", "this_stack": {"electron_barrier_ev": 2.253, "hole_barrier_ev": 4.548, "r2scan_gap_at_one_k_point_ev": 1.51}, "mean_of_all_stacks": {"electron_barrier_ev": 2.299, "hole_barrier_ev": 4.497, "percent_with_a_gap": 100.0}, "partly_crystallised": false, "strongest_bragg_peak_of_the_cations": 0.173, "closest_pair_across_without_hydrogen": {"atoms": "Te–O", "angstrom": 2.98}, "hydrogens_on_no_anion": 0, "oxygens_with_two_or_more_hydrogens": 1, "silicons_with_under_four_anions": 0, "quench_ps": 13.8, "structure_from_learned_potential": {"lattice_angstrom": [[12.271, 0.0, 0.0], [-6.135, 10.627, 0.0], [0.0, 0.0, 26.061]], "sites_fractional": [["Mo", 0.1543, 0.6753, 0.0571], ["Te", 0.8217, 0.3423, 0.9883], ["Te", 0.8218, 0.3413, 0.1253], ["Mo", 0.3192, 0.0078, 0.0574], ["Te", 0.9871, 0.6758, 0.989], ["Te", 0.9882, 0.6781, 0.1253], ["Mo", 0.155, 0.1756, 0.0571], ["Te", 0.8211, 0.8424, 0.9881], ["Te", 0.8226, 0.8439, 0.1265], ["Mo", 0.3211, 0.5104, 0.0566], ["Te", 0.9888, 0.1752, 0.9878], ["Te", 0.989, 0.1759, 0.1263], ["Mo", 0.4887, 0.8431, 0.0577], ["Te", 0.1542, 0.5092, 0.9876], ["Te", 0.1545, 0.5087, 0.1257], ["Mo", 0.4886, 0.3447, 0.0568], ["Te", 0.1551, 0.0093, 0.9879], ["Te", 0.1543, 0.0098, 0.1268], ["Mo", 0.6557, 0.6766, 0.0579], ["Te", 0.3214, 0.3427, 0.988], ["Te", 0.3212, 0.3446, 0.1252], ["Mo", 0.8218, 0.0095, 0.0573], ["Te", 0.4894, 0.6761, 0.9887], ["Te", 0.4879, 0.6758, 0.1263], ["Mo", 0.6555, 0.1753, 0.0568], ["Te", 0.3206, 0.8424, 0.9886], ["Te", 0.3207, 0.8412, 0.1259], ["Mo", 0.8203, 0.5088, 0.0575], ["Te", 0.4872, 0.1753, 0.9884], ["Te", 0.4875, 0.1759, 0.124], ["Mo", 0.9886, 0.8447, 0.057], ["Te", 0.6547, 0.5103, 0.9884], ["Te", 0.6542, 0.5089, 0.127], ["Mo", 0.9886, 0.3421, 0.0568], ["Te", 0.6548, 0.0088, 0.9882], ["Te", 0.6557, 0.0098, 0.1265], ["O", 0.6679, 0.8964, 0.6], ["O", 0.8442, 0.0346, 0.2789], ["O", 0.5139, 0.061, 0.5275], ["Si", 0.874, 0.1217, 0.8134], ["Si", 0.8516, 0.5945, 0.841], ["O", 0.0459, 0.1789, 0.5155], ["O", 0.9082, 0.5115, 0.321], ["La", 0.9972, 0.5615, 0.5618], ["O", 0.9897, 0.9685, 0.7155], ["Si", 0.053, 0.6279, 0.8141], ["O", 0.3779, 0.3712, 0.7649], ["O", 0.2315, 0.4122, 0.499], ["O", 0.9758, 0.5236, 0.4145], ["O", 0.1353, 0.7813, 0.2898], ["O", 0.9898, 0.2518, 0.6633], ["O", 0.0157, 0.3718, 0.5455], ["Si", 0.7655, 0.8449, 0.5867], ["Si", 0.8839, 0.9767, 0.4049], ["Si", 0.2087, 0.9048, 0.8004], ["Si", 0.0491, 0.0237, 0.7706], ["O", 0.5638, 0.0895, 0.7556], ["O", 0.8631, 0.956, 0.5462], ["O", 0.3508, 0.8247, 0.553], ["La", 0.1509, 0.4563, 0.6663], ["Si", 0.4505, 0.1184, 0.7518], ["O", 0.0926, 0.9291, 0.6337], ["O", 0.4569, 0.1816, 0.6951], ["Si", 0.6046, 0.8868, 0.4072], ["Si", 0.5476, 0.3272, 0.6772], ["O", 0.4685, 0.2246, 0.7947], ["Si", 0.415, 0.9701, 0.571], ["O", 0.7046, 0.7092, 0.561], ["Si", 0.227, 0.8266, 0.3377], ["O", 0.7619, 0.4731, 0.8758], ["Si", 0.446, 0.6341, 0.7539], ["O", 0.2922, 0.5505, 0.3486], ["O", 0.3585, 0.573, 0.7066], ["O", 0.2686, 0.3613, 0.294], ["O", 0.7345, 0.8761, 0.4143], ["Si", 0.8374, 0.4679, 0.2635], ["Si", 0.0818, 0.325, 0.506], ["O", 0.496, 0.1922, 0.3696], ["O", 0.5966, 0.6237, 0.2635], ["Si", 0.3414, 0.7058, 0.5866], ["Si", 0.6294, 0.6214, 0.8167], ["O", 0.9581, 0.518, 0.2251], ["O", 0.9676, 0.9764, 0.4549], ["O", 0.3189, 0.9808, 0.2289], ["O", 0.0924, 0.5217, 0.825], ["Si", 0.567, 0.9072, 0.6364], ["O", 0.2959, 0.9977, 0.5725], ["O", 0.5043, 0.9952, 0.6197], ["O", 0.8494, 0.8559, 0.6368], ["O", 0.7456, 0.3319, 0.3809], ["O", 0.1463, 0.309, 0.3795], ["O", 0.6015, 0.385, 0.439], ["O", 0.7605, 0.0643, 0.7728], ["Si", 0.2795, 0.4117, 0.3521], ["Si", 0.0063, 0.268, 0.3953], ["O", 0.9448, 0.8814, 0.2619], ["Si", 0.2358, 0.3013, 0.7456], ["O", 0.7132, 0.6184, 0.3484], ["O", 0.1014, 0.0025, 0.5371], ["O", 0.5807, 0.6287, 0.759], ["Si", 0.3548, 0.485, 0.5368], ["O", 0.2966, 0.9752, 0.3472], ["Si", 0.9893, 0.0299, 0.5149], ["O", 0.6291, 0.9637, 0.691], ["O", 0.0219, 0.4617, 0.7332], ["O", 0.9072, 0.1177, 0.3967], ["O", 0.3789, 0.6252, 0.5484], ["O", 0.5007, 0.7836, 0.7749], ["O", 0.4384, 0.8023, 0.873], ["O", 0.9267, 0.4155, 0.6378], ["Si", 0.3122, 0.3092, 0.6305], ["O", 0.7821, 0.5671, 0.2614], ["O", 0.6125, 0.1689, 0.447], ["O", 0.5641, 0.4691, 0.8278], ["O", 0.9566, 0.0524, 0.8052], ["O", 0.1574, 0.7555, 0.7866], ["Si", 0.1831, 0.0245, 0.5918], ["O", 0.5968, 0.709, 0.8544], ["O", 0.6134, 0.9726, 0.3612], ["O", 0.7931, 0.4198, 0.5281], ["O", 0.549, 0.0682, 0.2566], ["O", 0.8682, 0.6031, 0.605], ["O", 0.7681, 0.2186, 0.6995], ["La", 0.9351, 0.7454, 0.3186], ["O", 0.7396, 0.3233, 0.2596], ["Si", 0.6508, 0.5447, 0.2945], ["O", 0.0888, 0.1253, 0.2846], ["O", 0.949, 0.2746, 0.8093], ["O", 0.9964, 0.6674, 0.8646], ["O", 0.5909, 0.9475, 0.4617], ["O", 0.9376, 0.9442, 0.3535], ["Si", 0.1044, 0.652, 0.4299], ["Si", 0.5017, 0.3677, 0.7821], ["Si", 0.4778, 0.7262, 0.8336], ["O", 0.3946, 0.428, 0.386], ["Si", 0.6812, 0.0851, 0.7286], ["Si", 0.3368, 0.6778, 0.3805], ["O", 0.0938, 0.9347, 0.7995], ["O", 0.0891, 0.7033, 0.4838], ["O", 0.3153, 0.9923, 0.7583], ["La", 0.5665, 0.5457, 0.4261], ["Si", 0.6093, 0.2762, 0.4099], ["Si", 0.2385, 0.2199, 0.2772], ["O", 0.162, 0.3726, 0.764], ["Si", 0.8683, 0.262, 0.6498], ["O", 0.5961, 0.4084, 0.7314], ["O", 0.0043, 0.3165, 0.4528], ["O", 0.46, 0.3636, 0.641], ["O", 0.3035, 0.2183, 0.2253], ["O", 0.1246, 0.7669, 0.3888], ["O", 0.301, 0.4072, 0.5924], ["O", 0.2477, 0.1706, 0.6058], ["Si", 0.3413, 0.1169, 0.368], ["O", 0.4754, 0.4865, 0.5134], ["O", 0.6701, 0.3771, 0.6433], ["Si", 0.0528, 0.4054, 0.783], ["O", 0.2388, 0.3054, 0.6825], ["O", 0.9067, 0.5612, 0.7881], ["O", 0.2303, 0.6408, 0.4255], ["La", 0.7165, 0.1169, 0.2967], ["O", 0.9457, 0.3294, 0.3573], ["La", 0.492, 0.2157, 0.252], ["O", 0.4421, 0.7673, 0.6334], ["La", 0.6782, 0.5064, 0.5689], ["O", 0.3256, 0.7766, 0.3431], ["La", 0.7835, 0.2386, 0.5247], ["Si", 0.8927, 0.4248, 0.37], ["Si", 0.9635, 0.8641, 0.6712], ["La", 0.8598, 0.5259, 0.6923], ["O", 0.1994, 0.6223, 0.6061], ["O", 0.4819, 0.7382, 0.403], ["O", 0.5574, 0.3994, 0.2974], ["O", 0.3764, 0.9497, 0.446], ["O", 0.3782, 0.5835, 0.8128], ["O", 0.8216, 0.0921, 0.8722], ["O", 0.1757, 0.1588, 0.7635], ["O", 0.2692, 0.9327, 0.8576], ["La", 0.1927, 0.9322, 0.4658], ["O", 0.779, 0.6691, 0.8258], ["Si", 0.5156, 0.025, 0.4668], ["O", 0.3103, 0.1813, 0.3211], ["O", 0.2707, 0.1081, 0.4203], ["O", 0.9433, 0.738, 0.6961], ["O", 0.7832, 0.1802, 0.6019], ["Si", 0.9507, 0.0014, 0.2892], ["H", 0.3898, 0.9698, 0.2401], ["H", 0.2425, 0.9143, 0.2445], ["H", 0.034, 0.5912, 0.2369], ["H", 0.517, 0.5708, 0.247], ["H", 0.3264, 0.902, 0.8645], ["H", 0.7964, 0.0083, 0.8837], ["H", 0.8034, 0.4363, 0.8945], ["H", 0.4564, 0.7985, 0.9088]]}, "structure_after_r2scan": {"lattice_angstrom": [[12.271, 0.0, 0.0], [-6.135, 10.627, 0.0], [0.0, 0.0, 26.061]], "sites_fractional": [["Mo", 0.1366, 0.6711, 0.0556], ["Te", 0.7912, 0.339, 0.985], ["Te", 0.7896, 0.3377, 0.1271], ["Mo", 0.273, 0.9896, 0.0563], ["Te", 0.9551, 0.674, 0.9935], ["Te", 0.9569, 0.6752, 0.119], ["Mo", 0.141, 0.1733, 0.0565], ["Te", 0.7909, 0.8403, 0.9842], ["Te", 0.7906, 0.8403, 0.1286], ["Mo", 0.2756, 0.492, 0.0543], ["Te", 0.9588, 0.1724, 0.9935], ["Te", 0.9579, 0.1722, 0.1197], ["Mo", 0.4569, 0.8549, 0.0562], ["Te", 0.1219, 0.5056, 0.9831], ["Te", 0.1256, 0.5057, 0.127], ["Mo", 0.4569, 0.3559, 0.0556], ["Te", 0.124, 0.0067, 0.984], ["Te", 0.1243, 0.0071, 0.1293], ["Mo", 0.64, 0.6731, 0.0563], ["Te", 0.2905, 0.3391, 0.9833], ["Te", 0.2906, 0.3436, 0.1271], ["Mo", 0.775, 0.9907, 0.0563], ["Te", 0.4587, 0.674, 0.9935], ["Te", 0.4569, 0.6725, 0.119], ["Mo", 0.6379, 0.1715, 0.0554], ["Te", 0.2885, 0.8385, 0.9847], ["Te", 0.288, 0.8361, 0.1276], ["Mo", 0.7747, 0.4915, 0.0563], ["Te", 0.4552, 0.1718, 0.9923], ["Te", 0.4567, 0.1727, 0.1169], ["Mo", 0.9574, 0.8572, 0.0563], ["Te", 0.624, 0.5068, 0.9841], ["Te", 0.6229, 0.5054, 0.1285], ["Mo", 0.9581, 0.3538, 0.0562], ["Te", 0.6235, 0.0057, 0.984], ["Te", 0.6237, 0.0061, 0.1281], ["O", 0.6765, 0.8943, 0.5995], ["O", 0.851, 0.0409, 0.2829], ["O", 0.525, 0.0631, 0.5283], ["Si", 0.8807, 0.1172, 0.8134], ["Si", 0.8583, 0.5925, 0.8407], ["O", 0.0528, 0.1776, 0.5151], ["O", 0.9199, 0.5146, 0.321], ["La", 0.0081, 0.5614, 0.5616], ["O", 0.0015, 0.9685, 0.7148], ["Si", 0.0602, 0.6262, 0.8145], ["O", 0.3866, 0.369, 0.763], ["O", 0.2406, 0.411, 0.4994], ["O", 0.9835, 0.5241, 0.4163], ["O", 0.1442, 0.7922, 0.2912], ["O", 0.9958, 0.2483, 0.662], ["O", 0.0268, 0.3717, 0.5471], ["Si", 0.7748, 0.8439, 0.5864], ["Si", 0.8936, 0.9783, 0.4048], ["Si", 0.2173, 0.9031, 0.8002], ["Si", 0.0575, 0.0214, 0.7706], ["O", 0.5722, 0.0878, 0.7555], ["O", 0.8726, 0.9545, 0.5458], ["O", 0.362, 0.8239, 0.5532], ["La", 0.1573, 0.4527, 0.6666], ["Si", 0.4585, 0.1165, 0.7518], ["O", 0.1005, 0.9269, 0.6324], ["O", 0.4657, 0.1805, 0.6952], ["Si", 0.6145, 0.8907, 0.4081], ["Si", 0.5547, 0.3264, 0.6776], ["O", 0.4763, 0.2227, 0.7948], ["Si", 0.4242, 0.9693, 0.5709], ["O", 0.7158, 0.7083, 0.5606], ["Si", 0.2322, 0.8337, 0.3403], ["O", 0.765, 0.4681, 0.8727], ["Si", 0.4524, 0.6298, 0.7532], ["O", 0.3009, 0.5599, 0.3479], ["O", 0.3666, 0.5689, 0.7053], ["O", 0.2751, 0.3677, 0.2942], ["O", 0.744, 0.8791, 0.4149], ["Si", 0.8435, 0.4691, 0.2646], ["Si", 0.0907, 0.3248, 0.5065], ["O", 0.5041, 0.1983, 0.3709], ["O", 0.6168, 0.643, 0.2727], ["Si", 0.3509, 0.7052, 0.5871], ["Si", 0.6354, 0.6196, 0.817], ["O", 0.9578, 0.5202, 0.2232], ["O", 0.9771, 0.9746, 0.4547], ["O", 0.3203, 0.9917, 0.2333], ["O", 0.0986, 0.519, 0.8248], ["Si", 0.576, 0.9058, 0.6361], ["O", 0.3056, 0.997, 0.5724], ["O", 0.5126, 0.9935, 0.62], ["O", 0.8578, 0.8557, 0.6369], ["O", 0.7518, 0.343, 0.3825], ["O", 0.1537, 0.3189, 0.3795], ["O", 0.605, 0.3846, 0.4434], ["O", 0.7704, 0.064, 0.7714], ["Si", 0.2867, 0.4204, 0.3516], ["Si", 0.0129, 0.2711, 0.3961], ["O", 0.9519, 0.8908, 0.2602], ["Si", 0.2428, 0.2986, 0.7459], ["O", 0.7201, 0.6107, 0.3528], ["O", 0.112, 0.0031, 0.5362], ["O", 0.5886, 0.6273, 0.7588], ["Si", 0.3617, 0.4823, 0.5382], ["O", 0.2914, 0.9794, 0.3555], ["Si", 0.9988, 0.0289, 0.5146], ["O", 0.6381, 0.962, 0.6907], ["O", 0.0265, 0.4561, 0.7335], ["O", 0.9189, 0.1202, 0.3988], ["O", 0.387, 0.6232, 0.5491], ["O", 0.503, 0.7782, 0.775], ["O", 0.4345, 0.7908, 0.873], ["O", 0.9341, 0.4137, 0.6378], ["Si", 0.3176, 0.3061, 0.6312], ["O", 0.7842, 0.5646, 0.2631], ["O", 0.6219, 0.1717, 0.4474], ["O", 0.5683, 0.4672, 0.8279], ["O", 0.9629, 0.0478, 0.8045], ["O", 0.166, 0.7534, 0.7871], ["Si", 0.1924, 0.0228, 0.5909], ["O", 0.6, 0.7055, 0.8543], ["O", 0.6237, 0.9792, 0.3632], ["O", 0.8051, 0.4189, 0.5279], ["O", 0.5467, 0.0733, 0.2594], ["O", 0.877, 0.6011, 0.6049], ["O", 0.7743, 0.2168, 0.6982], ["La", 0.9408, 0.7497, 0.3133], ["O", 0.7449, 0.3247, 0.2624], ["Si", 0.6558, 0.5451, 0.2978], ["O", 0.0968, 0.1322, 0.2864], ["O", 0.9575, 0.2707, 0.8102], ["O", 0.0025, 0.6639, 0.865], ["O", 0.6013, 0.9506, 0.4631], ["O", 0.9477, 0.9466, 0.3534], ["Si", 0.1108, 0.6546, 0.4312], ["Si", 0.5094, 0.3658, 0.7822], ["Si", 0.4791, 0.7196, 0.8335], ["O", 0.4009, 0.4352, 0.3859], ["Si", 0.6892, 0.0837, 0.7279], ["Si", 0.3449, 0.6854, 0.381], ["O", 0.1015, 0.9316, 0.7991], ["O", 0.0957, 0.707, 0.4851], ["O", 0.323, 0.9901, 0.7575], ["La", 0.5719, 0.5466, 0.4272], ["Si", 0.6161, 0.2803, 0.4118], ["Si", 0.2459, 0.227, 0.2772], ["O", 0.1696, 0.3707, 0.764], ["Si", 0.8748, 0.2598, 0.6487], ["O", 0.6053, 0.4071, 0.7318], ["O", 0.0117, 0.3186, 0.4542], ["O", 0.4654, 0.3623, 0.6425], ["O", 0.308, 0.2258, 0.2245], ["O", 0.1262, 0.7651, 0.3893], ["O", 0.3053, 0.404, 0.5934], ["O", 0.2561, 0.1689, 0.6055], ["Si", 0.3501, 0.1296, 0.3691], ["O", 0.4834, 0.4836, 0.5163], ["O", 0.6762, 0.376, 0.6429], ["Si", 0.0594, 0.4018, 0.7835], ["O", 0.2418, 0.2996, 0.6828], ["O", 0.9152, 0.5619, 0.7874], ["O", 0.2381, 0.6454, 0.4264], ["La", 0.7172, 0.1191, 0.2962], ["O", 0.9453, 0.3272, 0.3592], ["La", 0.4967, 0.224, 0.2464], ["O", 0.4516, 0.7657, 0.6338], ["La", 0.6876, 0.5041, 0.5679], ["O", 0.3338, 0.7875, 0.3453], ["La", 0.7935, 0.2369, 0.5231], ["Si", 0.8993, 0.4287, 0.371], ["Si", 0.9726, 0.8632, 0.6706], ["La", 0.8676, 0.524, 0.6919], ["O", 0.2086, 0.6215, 0.6069], ["O", 0.4899, 0.7437, 0.4037], ["O", 0.5561, 0.4015, 0.2964], ["O", 0.3852, 0.9539, 0.4477], ["O", 0.3831, 0.5766, 0.8117], ["O", 0.8239, 0.0846, 0.8711], ["O", 0.1841, 0.1572, 0.7649], ["O", 0.2788, 0.934, 0.857], ["La", 0.2005, 0.9416, 0.46], ["O", 0.7852, 0.6672, 0.8258], ["Si", 0.5251, 0.0276, 0.4674], ["O", 0.3195, 0.1868, 0.3199], ["O", 0.2859, 0.1289, 0.4225], ["O", 0.9524, 0.7369, 0.6956], ["O", 0.7899, 0.1787, 0.6007], ["Si", 0.9589, 0.0085, 0.2899], ["H", 0.3892, 0.9762, 0.2433], ["H", 0.2416, 0.9217, 0.2461], ["H", 0.0395, 0.5868, 0.2339], ["H", 0.5693, 0.619, 0.2412], ["H", 0.3325, 0.8998, 0.8655], ["H", 0.7946, 0.9999, 0.8827], ["H", 0.8009, 0.4254, 0.8913], ["H", 0.4371, 0.7717, 0.909]]}, "definitions": "The barrier for holes is the channel's valence edge less the insulator's, and that for electrons is the insulator's conduction edge less the channel's. By our own rule, the glass's valence edge passes over one filled level for every 20 anions, which in oxides usually puts it 0.2 to 0.7 eV under the highest, and with nitrogen can put it further. Its conduction edge passes over up to as many empty levels that are spread over fewer than ten atoms.", "run_times": ["r²SCAN and HSE06 on the channel in our DFT code, 2 runs (3 to 12 atoms): 17 to 235 s each on 16 vCPUs (AMD EPYC, Intel Xeon).", "melt, quench and vibrations of the glass with PET-MAD, 6 runs (116 atoms): 2,178 to 2,872 s each on 4 vCPUs (AMD EPYC).", "r²SCAN relaxation of the glass in our DFT code, 6 runs (116 atoms): 149 to 492 s each on 16 vCPUs (AMD EPYC).", "levels of the glass in our DFT code, once with HSE06 and twice with dielectric-dependent PBE0, 6 runs (116 atoms): 288 to 485 s each on 16 vCPUs (AMD EPYC, Intel Xeon).", "melt and quench of the film with PET-MAD, 16 runs (157 atoms): 2,256 to 3,420 s each on 4 vCPUs (AMD EPYC).", "relaxation of the sheet on the film with PET-MAD and D3, 16 runs (193 atoms): 603 to 2,028 s each on 4 vCPUs (AMD EPYC).", "r²SCAN+rVV10 relaxation of the stack in our DFT code, 16 runs (193 atoms): 109 to 345 s each on 16 vCPUs (AMD EPYC, Intel Xeon)."]}